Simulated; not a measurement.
{"formula": "NaClO3", "space_group": "P2_13", "property": "the elastic constants, and the bulk, shear and Young's moduli", "method": {"name": "small strains, starting from the crystal as relaxed in r²SCAN+D3", "program": "our DFT code", "run_in": "r²SCAN+D3", "as_run": ["Our DFT code strained the relaxed crystal, in r²SCAN+D3."], "in_general": "The cell is strained slightly along each independent direction, its atoms are relaxed, and the elastic constants are read from the stresses, in the ground state's own method and magnetic order. The moduli are Hill's means for a dense polycrystal at 0 K. They say how a perfect crystal gives at first, and nothing of when it yields or breaks. Our DFT code, VASP or ABINIT gives the forces and stresses, and our own scripts fit the constants to them. Outside our DFT code they also relax the atoms, and they correct VASP's stress for its cutoff."}, "notes": ["Our DFT code strained the relaxed crystal, in r²SCAN+D3."], "structure": {"cell": {"a": 6.488}, "sites": [["Na", "4a", 0.0697, 0.0697, 0.0697], ["Cl", "4a", 0.4144, 0.4144, 0.4144], ["O", "12b", 0.0006, 0.2009, 0.4059]], "relaxed_in": "r²SCAN+D3", "starting_structure": "a measured one from the Crystallography Open Database"}, "values": {"bulk_modulus_in_GPa": 34, "shear_modulus_in_GPa": 17, "Young's_modulus_in_GPa": 43}, "notes_on_the_results": {"notes": ["Elastic constants in GPa (atoms relaxed under strains of about 1%): C₁₁ = 64.4, C₁₂ = 18.3, C₄₄ = 13.4.", "A polycrystal, by Hill's mean: bulk modulus 33.6 GPa, shear modulus 16.6 GPa, Young's modulus 42.9 GPa, Poisson's ratio 0.29."]}, "run_times": {"this_calculation": ["Our DFT code, r²SCAN+D3 relaxation in a fixed cell for the elastic constants, 3 runs (20 atoms, 5×5×5 k-mesh): from 8 s (3 steps) to 1.8 min (8 steps) on 16 vCPUs, summing to 3.5 min."]}}